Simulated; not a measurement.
{"formula": "ScPd2Pb", "space_group": "Fm-3m", "property": "surface energy and work function", "of": {"face": "(1 1 1)", "termination": "half a plane of Pb, with Pd at 0.96 Å beneath it as cut"}, "method": {"name": "r²SCAN on a slab", "program": "dft", "known_error": "In our r²SCAN tests, work functions were 0.2 eV too low on average and up to 0.7 (37 faces of 16 crystals), and five elements' mean surface energies within 21% of measurement; compounds' are untested."}, "notes": ["The surface stress is rough: in our test on one face of a metal, it went from 0.8 to 1.9 N/m with the mesh and the thickness.", "The cut leaves half of one plane on each side, and a face that ends in a whole plane can have very different values.", "The cut breaks 21.0 Pd–Pb (2.87 Å), 15.7 Pd–Pd (3.32 Å), 15.7 Sc–Pb (3.32 Å) and 10.5 Sc–Pd (2.87 Å) bonds per nm², for the two new faces together.", "The slab is bare and stoichiometric. A learned potential (PET-OMat) chose its cut and starting positions, from which r²SCAN relaxed it. A reconstruction may have been missed, and no other thickness was tried.", "The values leave out spin–orbit coupling."], "structure": {"cell": {"a": 6.638}, "sites": [["Sc", "4a", 0, 0, 0], ["Pd", "8c", 0.25, 0.25, 0.25], ["Pb", "4b", 0.5, 0.5, 0.5]], "relaxed_in": "r²SCAN", "starting_structure": "a calculated one from the Materials Cloud three-dimensional crystals database, as copied in the data set Massive Atomic Diversity", "slab": {"atoms": 32, "thickness_A": 15.3, "surface_cell": {"a": 4.69, "b": 8.13, "gamma": 90.0}}}, "values": {"surface_energy_J_per_m2": 1.2, "work_function_eV": 4.48, "tensile_surface_stress_averaged_over_directions_N_per_m": 1.9, "outer_atoms_move_out_from_slab_middle_A": {"Pb": -0.07}}, "ground_state": {"method": "r²SCAN", "program": "dft", "energy_above_hull_meV_per_atom": 9, "magnetic_order": "none"}, "notes_on_the_results": {"notes": ["Another cut of this face gives 1.25 J/m², as the mean of its two sides."]}, "run_times": {"this_property": ["The learned potential PET-OMat, first guess at the structure, which DFT may not use (4 atoms): 8 s on 4 vCPUs (AMD EPYC).", "The learned potential PET-OMat, screening and relaxations of candidate slabs, 3 runs (at most 112 atoms): from 27 s (1 face) to 1.8 min (8 faces) on 16 vCPUs (AMD EPYC), summing to 2.7 min.", "r²SCAN relaxation in a fixed cell, 5 runs (cell with vacuum): from 12 s (16 atoms, 64 k-points, 5 steps) to 64 s (40 atoms, 36 k-points, 5 steps) on 16 vCPUs (AMD EPYC), summing to 3.0 min.", "r²SCAN single point, 6 runs: from 18 s (16 atoms, 144 k-points, cell with vacuum) to 58 s (40 atoms, 81 k-points, cell with vacuum) on 16 vCPUs (AMD EPYC), summing to 3.6 min.", "r²SCAN single point, 4 runs: from 25 s (4 atoms, 2,448 k-points) to 55 s (8 atoms, 1,620 k-points) on 4 vCPUs (AMD EPYC), summing to 2.7 min.", "Together these used 2.7 vCPU-hours.", "These runs were for 5 cuts of its faces together."]}}